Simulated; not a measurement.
{"formula": "Ga2O3", "crystal": "β-Ga2O3", "space_group": "C2/m", "property": "how much a point defect lowers the lattice thermal conductivity", "of": {"defect": "Li on Ga's site", "site": "4i (0.0907, 0, 0.295)", "charge": -2, "unpaired_electrons": 0, "guest's_distance_from_that_site_in_r²SCAN_Å": 0.02, "masses_amu": {"Li": 6.9, "Ga": 69.7}, "1e20_per_cm3_as_percent_of_the_atoms": 0.11}, "series": ["Defects on Ga's site in β-Ga2O3, at a charge of −2, as scatterers of heat", "Li on Ga's site in β-Ga2O3, at each charge, as a scatterer of heat", "Li on Ga's site in different crystals, at a charge of −2, as a scatterer of heat"], "method": {"programs": "VASP 6.6.1 for the forces, phono3py 4.13 for three-phonon scattering and the Boltzmann equation, FourPhonon 1.3 for four-phonon scattering, and our own scripts for the sum over the three lowest branches, isotope scattering (by Tamura's formula), relaxations, force constants and T-matrix", "steps": ["The defect's spin and starting structure were taken from a separate search of ours in VASP, among several structures. By that search's energies in r²SCAN, set against HSE06's band edges, this is its stable charge for Fermi levels from 2.21 to 4.2 eV above the valence-band top, in a gap of 4.2 eV.", "It was relaxed in r²SCAN in supercells of 90 and 160 sites, and from r²SCAN's structure in HSE06 and in PBEsol in 90, each at that method's own lattice constants, in a uniform background charge. Its distances and stretching constants are given for the large supercell in r²SCAN, and for the small one in the other two.", "In each of those, force constants were calculated for the guest and its first neighbours, and for any far-moved or spin-bearing atoms and their neighbours, by moves of ±0.02 Å, with symmetry used for equivalent atoms. In r²SCAN's small supercell that was done for the nearest 15 atoms, out to about the second neighbours, and every method takes the outer ones' part from there. HSE06 and PBEsol take the change from the small supercell to the large one from r²SCAN. Further out, to about 9 Å, the change in the force constants comes from the defect's strain and the pure crystal's third-order constants.", "Each phonon's rate of scattering is the T-matrix's, which holds to all orders for one defect in an endless crystal (after Mingo and others, 2010). It's averaged over the defect's orientations, multiplied by the concentration, and added to the phonon's other rates. A rate that is given for a frequency is a weighted mean over the phonons within about 12% of it, each scaled to it as the fourth power (or within about 20% and as the square, for the pure crystal's). So near a sharp resonance it can be far from the rate at that very frequency. Mass and bonds interfere, so their separate parts don't add up to the whole. A resonance here is a frequency at which one scattering channel's phase shift rises through an odd multiple of π/2, where that channel scatters as strongly as it can. It may be sharp or very broad, and is counted only if the shift goes on by at least 0.1π before it falls back. The shifts are found with the crystal's spectrum smoothed over about 0.2% of its highest frequency, so a resonance that needs a sharper feature of that spectrum, such as a flat band's edge, isn't counted. In 200 tests on coarser grids of frequencies and wavevectors, 96% gave the same result within 3%. In the others the lowest resonance moved by up to 60%, or was found on only one grid.", "The pure crystal was relaxed in each method, at 0 K and with no thermal expansion. HSE06's was relaxed in r²SCAN with the hybrid's change in the forces and stress added, as found in a supercell of 90 atoms.", "Its harmonic force constants come from moving each atom by ±0.02 Å, in r²SCAN in a supercell of 160 atoms. HSE06's and PBEsol's are those, plus the method's own difference from r²SCAN in 90 atoms. Each supercell has one k-point, away from Γ, and a cutoff of 420 eV. The dipoles' long-range part has VASP's Born charges in PBEsol, and the electronic permittivity in r²SCAN from our DFT code. It's multiplied by 1.05 in HSE06 and 0.91 in PBEsol, as fitted to their distant force constants.", "Its third- and fourth-order constants were fitted to the forces in small, randomly shaken supercells, in r²SCAN and in PBEsol. HSE06 has no fit of its own. It takes r²SCAN's, with the third order multiplied by 0.99, the ratio of the two methods' cubic forces in one shaken supercell.", "The conductivity is the lattice's alone, with three-phonon, four-phonon and natural isotope scattering, and is a mean over directions unless one is named. Relaxation times were summed over a mesh of 2,990 wavevectors, except in the three lowest branches, which our own script summed over 6,000 distinct ones that crowd towards Γ. There the three- and four-phonon rates are interpolated, with the three-phonon ones near Γ calculated on meshes two and four times as fine. For longer waves than were calculated, both are taken to fall as the square of the frequency. What the full solution of the Boltzmann equation adds to the relaxation times' result was taken from a mesh of 126 wavevectors, and the tunnelling between branches was added."], "known_error": "This method missed our pass mark against measurements at 300 K. For 11 impurities that give few free carriers, r²SCAN's added thermal resistivity is typically off by a factor of 1.6, either way, where the mark was 1.5. The worst three are off by 2.5 to 3, and the conductivity itself typically by 22%. Of 21 pairs of their samples that differ clearly, 15 are in the right order. A twelfth impurity gave no result. No oxide is in that check. It's much worse for dopants that give free carriers. For five in Si, 3C-SiC and GaN, the measured added resistivity is typically four times r²SCAN's, and can be far more, probably because the carriers' own scattering is left out. So these values aren't those of a crystal with that many free carriers. The change in the force constants is cut off beyond the nearest atoms, in every method alike. Against r²SCAN's own forces for a frozen sound wave, on ten dopants, that put the bonds' part of the scattering off by about 10% in the middle of the acoustic band, and by a typical factor of 1.5 (2.7 at worst) at the lowest frequencies tested, either way. Against published calculations of 12 defects, r²SCAN's added resistivity is within 40% for nine. For three shallow dopants it's about two to four times smaller than theirs, which we haven't explained."}, "results": {"r²SCAN": {"mean_conductivity_at_300_K_without_free_carriers_W_per_m_K": {"pure": 19.0, "1e17 per cm³": 19.0, "1e18 per cm³": 19.0, "1e19 per cm³": 18.7, "1e20 per cm³": 16.8, "1e21 per cm³": 10.6}, "defects_per_cm3_that_lower_it_by": {"a tenth": 8.2e+19, "half": "over 1e21"}, "with_1e20_defects_per_cm3": {"fall_at_300_K_percent": 12, "added_thermal_resistivity_at_300_K_m_K_per_kW": 7.0, "conductivity_at_300_K_with_part_of_the_scattering_W_per_m_K": {"the change of mass alone": 18.1, "the change of the bonds alone": 16.4}, "other_conductivities_W_per_m_K": {"along a, at 300 K": {"pure": 14.1, "with_defects": 12.8}, "along b, at 300 K": {"pure": 24.5, "with_defects": 21.1}, "across a and b, at 300 K": {"pure": 18.6, "with_defects": 16.5}, "at 200 K": {"pure": 32.5, "with_defects": 26.6}, "at 400 K": {"pure": 13.6, "with_defects": 12.4}, "at 600 K": {"pure": 8.71, "with_defects": 8.25}, "with boundaries that limit free paths to 20 nm, at 300 K": {"pure": 6.17, "with_defects": 5.48}, "with boundaries that limit free paths to 100 nm, at 300 K": {"pure": 10.2, "with_defects": 8.8}, "with boundaries that limit free paths to 1000 nm, at 300 K": {"pure": 15.0, "with_defects": 13.0}}, "below_which_half_of_the_heat_is_carried_by_relaxation_times_at_300_K": {"frequency_THz": {"pure": 2.3}, "free_path_nm": {"pure": 79}}, "mean_scattering_rates_of_phonons_at_300_K_per_ns": {"1 THz": {"by_the_defects": 0.34, "by_their_mass_alone": 0.061, "by_their_bonds_alone": 0.33, "in_the_pure_crystal": 16}, "1.5 THz": {"by_the_defects": 1.3, "by_their_mass_alone": 0.29, "by_their_bonds_alone": 1.5, "in_the_pure_crystal": 36}, "2 THz": {"by_the_defects": 3.9, "by_their_mass_alone": 1.0, "by_their_bonds_alone": 5.9, "in_the_pure_crystal": 63}, "3 THz": {"by_the_defects": 16, "by_their_mass_alone": 4.3, "by_their_bonds_alone": 32, "in_the_pure_crystal": 130}, "4 THz": {"by_the_defects": 61, "by_their_mass_alone": 17, "by_their_bonds_alone": 83, "in_the_pure_crystal": 210}, "6 THz": {"by_the_defects": 100, "by_their_mass_alone": 46, "by_their_bonds_alone": 92, "in_the_pure_crystal": 320}}}, "lowest_resonance": {"frequency_THz": 5.8}, "the_guest's_neighbours": [{"to": "2 O", "distance_Å": 1.88, "stretching_constant_eV_per_Å2": 3.2}, {"to": "1 O", "distance_Å": 1.91, "stretching_constant_eV_per_Å2": 2.6}, {"to": "1 O", "distance_Å": 1.97, "stretching_constant_eV_per_Å2": 1.6}], "Ga's_neighbours_in_the_pure_crystal": [{"to": "3 O", "distance_Å": 1.84, "stretching_constant_eV_per_Å2": 13.2}, {"to": "1 O", "distance_Å": 1.87, "stretching_constant_eV_per_Å2": 10.5}], "principal_stiffnesses_against_moving_that_atom_alone_eV_per_Å2": {"Li": [5.3, 6.0, 8.0], "Ga in the pure crystal": [19.5, 24.7, 26.8]}}, "HSE06": {"mean_conductivity_at_300_K_without_free_carriers_W_per_m_K": {"pure": 16.4, "1e17 per cm³": 16.4, "1e18 per cm³": 16.4, "1e19 per cm³": 16.2, "1e20 per cm³": 14.7, "1e21 per cm³": 9.45}, "defects_per_cm3_that_lower_it_by": {"a tenth": 9.1e+19, "half": "over 1e21"}, "with_1e20_defects_per_cm3": {"fall_at_300_K_percent": 11, "added_thermal_resistivity_at_300_K_m_K_per_kW": 7.4, "conductivity_at_300_K_with_part_of_the_scattering_W_per_m_K": {"the change of mass alone": 15.8, "the change of the bonds alone": 14.3}, "other_conductivities_W_per_m_K": {"along a, at 300 K": {"pure": 12.1, "with_defects": 11.1}, "along b, at 300 K": {"pure": 20.9, "with_defects": 18.2}, "across a and b, at 300 K": {"pure": 16.3, "with_defects": 14.6}, "at 200 K": {"pure": 27.7, "with_defects": 23.0}, "at 400 K": {"pure": 11.8, "with_defects": 10.9}, "at 600 K": {"pure": 7.61, "with_defects": 7.25}, "with boundaries that limit free paths to 20 nm, at 300 K": {"pure": 5.65, "with_defects": 5.06}, "with boundaries that limit free paths to 100 nm, at 300 K": {"pure": 9.04, "with_defects": 7.91}, "with boundaries that limit free paths to 1000 nm, at 300 K": {"pure": 13.1, "with_defects": 11.4}}, "below_which_half_of_the_heat_is_carried_by_relaxation_times_at_300_K": {"frequency_THz": {"pure": 2.2}, "free_path_nm": {"pure": 74}}, "mean_scattering_rates_of_phonons_at_300_K_per_ns": {"1 THz": {"by_the_defects": 0.37, "by_their_mass_alone": 0.059, "by_their_bonds_alone": 0.36, "in_the_pure_crystal": 21}, "1.5 THz": {"by_the_defects": 1.4, "by_their_mass_alone": 0.29, "by_their_bonds_alone": 1.7, "in_the_pure_crystal": 47}, "2 THz": {"by_the_defects": 4.6, "by_their_mass_alone": 1.0, "by_their_bonds_alone": 7.6, "in_the_pure_crystal": 82}, "3 THz": {"by_the_defects": 20, "by_their_mass_alone": 3.9, "by_their_bonds_alone": 43, "in_the_pure_crystal": 160}, "4 THz": {"by_the_defects": 69, "by_their_mass_alone": 15, "by_their_bonds_alone": 96, "in_the_pure_crystal": 280}, "6 THz": {"by_the_defects": 110, "by_their_mass_alone": 50, "by_their_bonds_alone": 100, "in_the_pure_crystal": 380}}}, "lowest_resonance": {"frequency_THz": 5.8}, "the_guest's_neighbours": [{"to": "2 O", "distance_Å": 1.88, "stretching_constant_eV_per_Å2": 2.9}, {"to": "1 O", "distance_Å": 1.91, "stretching_constant_eV_per_Å2": 2.4}, {"to": "1 O", "distance_Å": 1.97, "stretching_constant_eV_per_Å2": 1.3}], "Ga's_neighbours_in_the_pure_crystal": [{"to": "3 O", "distance_Å": 1.84, "stretching_constant_eV_per_Å2": 12.8}, {"to": "1 O", "distance_Å": 1.87, "stretching_constant_eV_per_Å2": 9.9}], "principal_stiffnesses_against_moving_that_atom_alone_eV_per_Å2": {"Li": [4.8, 5.7, 7.7], "Ga in the pure crystal": [19.4, 24.2, 26.8]}}, "PBEsol": {"mean_conductivity_at_300_K_without_free_carriers_W_per_m_K": {"pure": 17.2, "1e17 per cm³": 17.2, "1e18 per cm³": 17.2, "1e19 per cm³": 17.0, "1e20 per cm³": 15.2, "1e21 per cm³": 9.56}, "defects_per_cm3_that_lower_it_by": {"a tenth": 8.4e+19, "half": "over 1e21"}, "with_1e20_defects_per_cm3": {"fall_at_300_K_percent": 11, "added_thermal_resistivity_at_300_K_m_K_per_kW": 7.5, "conductivity_at_300_K_with_part_of_the_scattering_W_per_m_K": {"the change of mass alone": 16.4, "the change of the bonds alone": 14.8}, "other_conductivities_W_per_m_K": {"along a, at 300 K": {"pure": 12.5, "with_defects": 11.4}, "along b, at 300 K": {"pure": 22.4, "with_defects": 19.4}, "across a and b, at 300 K": {"pure": 16.8, "with_defects": 14.9}, "at 200 K": {"pure": 29.1, "with_defects": 23.9}, "at 400 K": {"pure": 12.3, "with_defects": 11.3}, "at 600 K": {"pure": 7.93, "with_defects": 7.52}, "with boundaries that limit free paths to 20 nm, at 300 K": {"pure": 5.83, "with_defects": 5.2}, "with boundaries that limit free paths to 100 nm, at 300 K": {"pure": 9.48, "with_defects": 8.24}, "with boundaries that limit free paths to 1000 nm, at 300 K": {"pure": 13.8, "with_defects": 12.0}}, "below_which_half_of_the_heat_is_carried_by_relaxation_times_at_300_K": {"frequency_THz": {"pure": 2.2}, "free_path_nm": {"pure": 72}}, "mean_scattering_rates_of_phonons_at_300_K_per_ns": {"1 THz": {"by_the_defects": 0.47, "by_their_mass_alone": 0.069, "by_their_bonds_alone": 0.47, "in_the_pure_crystal": 18}, "1.5 THz": {"by_the_defects": 1.7, "by_their_mass_alone": 0.33, "by_their_bonds_alone": 2.1, "in_the_pure_crystal": 40}, "2 THz": {"by_the_defects": 5.4, "by_their_mass_alone": 1.2, "by_their_bonds_alone": 9.6, "in_the_pure_crystal": 70}, "3 THz": {"by_the_defects": 21, "by_their_mass_alone": 5.6, "by_their_bonds_alone": 42, "in_the_pure_crystal": 140}, "4 THz": {"by_the_defects": 62, "by_their_mass_alone": 20, "by_their_bonds_alone": 79, "in_the_pure_crystal": 230}, "6 THz": {"by_the_defects": 100, "by_their_mass_alone": 49, "by_their_bonds_alone": 86, "in_the_pure_crystal": 350}}}, "lowest_resonance": {"frequency_THz": 5.1}, "the_guest's_neighbours": [{"to": "2 O", "distance_Å": 1.88, "stretching_constant_eV_per_Å2": 3.1}, {"to": "1 O", "distance_Å": 1.91, "stretching_constant_eV_per_Å2": 2.6}, {"to": "1 O", "distance_Å": 1.96, "stretching_constant_eV_per_Å2": 1.7}], "Ga's_neighbours_in_the_pure_crystal": [{"to": "3 O", "distance_Å": 1.84, "stretching_constant_eV_per_Å2": 12.2}, {"to": "1 O", "distance_Å": 1.87, "stretching_constant_eV_per_Å2": 9.6}], "principal_stiffnesses_against_moving_that_atom_alone_eV_per_Å2": {"Li": [5.0, 5.7, 7.5], "Ga in the pure crystal": [18.0, 22.8, 25.0]}}}, "agreement": "At 300 K, 1e20 of these defects per cm³ lower the mean conductivity by 12% in r²SCAN, 11% in HSE06 and 11% in PBEsol. So the methods agree closely on the added resistivity, whose largest value is 1.08 times the smallest. Beside that of the Ga that it replaces, the guest's mean stiffness is 73% lower in r²SCAN, 74% lower in HSE06 and 72% lower in PBEsol. In every method the change of the bonds alone scatters more than that of mass. The lowest resonance is at 5.8 THz in r²SCAN, 5.8 THz in HSE06 and 5.1 THz in PBEsol.", "structure": {"host": {"cell_in_Å": {"r²SCAN": {"a": 12.276, "b": 3.047, "c": 5.822, "β": 103.8}, "HSE06": {"a": 12.285, "b": 3.042, "c": 5.807, "β": 103.736}, "PBEsol": {"a": 12.273, "b": 3.049, "c": 5.811, "β": 103.733}}, "sites_in_r²SCAN": [["Ga", "4i", 0.0907, 0.0, 0.295], ["Ga", "4i", 0.3412, 0.0, 0.1853], ["O", "4i", 0.1647, 0.0, 0.6094], ["O", "4i", 0.1733, 0.0, 0.0629], ["O", "4i", 0.4963, 0.0, 0.7561]], "starting_structure": "a measured one from the Crystallography Open Database"}, "the_guest's_place_in_r²SCAN_as_fractions_of_the_cell": [0.089, 0.0, 0.292], "nearby_atoms_in_r²SCAN_in_Å_from_the_guest_with_x_along_a_and_y_in_the_plane_of_a_and_b": [["Li", 0.0, 0.0, 0.0], ["O", -1.04, -1.53, -0.3], ["O", -1.04, 1.53, -0.3], ["O", 0.53, 0.0, 1.83], ["O", 1.41, 0.0, -1.38], ["Ga", -0.03, 2.97, 0.0], ["Ga", -0.03, -2.97, 0.0], ["Ga", 3.16, 0.0, -0.6], ["Ga", 0.15, -1.48, 2.88], ["Ga", 0.15, 1.48, 2.88], ["Ga", -2.86, -1.52, -0.59], ["Ga", -2.86, 1.52, -0.59], ["O", 2.92, -1.54, 0.56], ["O", 2.92, 1.54, 0.56], ["O", -3.34, 0.0, 0.56]]}, "notes": {"on all the methods": ["These values are for this defect alone, spread at random, with no clusters or precipitates. The higher concentrations may be far more than the crystal can dissolve.", "A charged defect comes with free carriers or with other defects that balance its charge, and their own scattering is left out, as is any heat that carriers conduct. For a shallow dopant, the free carriers can scatter more than the dopant does.", "The charge's pull on the ions is included only within the supercell. In 16 tests in r²SCAN, carrying it on to 11 Å by Coulomb's law typically raised the added resistivity by about 10% (from −4 to +21%), so it's probably a little low here, unless other charges screen that pull. The rates at the lowest frequencies typically rose by half, and at most nearly threefold, while some others fell. In 56 more tests it moved the lowest resonance by over 10% in about a tenth, and at most by a factor of two.", "Spin–orbit coupling is left out.", "In r²SCAN, the added resistivity at 1e20 per cm³ changes by 3.2% without the finest mesh of wavevectors, by relaxation times, and by 18% if the second neighbours' own force constants come from the strain alone. So the change in the bonds reaches far, and some of it probably lies beyond the atoms that were moved.", "One of the pure crystal's shear moduli can be found from its long waves in two ways, which elasticity requires to agree. As speeds of sound, they differ by 8% in r²SCAN, probably from errors in the supercell's most distant force constants. ", "The pure crystal's own force constants and scattering rates were calculated once beforehand, in 1,291 core-hours, which the runs below leave out.", "VASP prints its BRMIX warning once in a charged cell's first, rough run, since that starts from neutral atoms' density. That one is harmless."]}, "run_times": ["r²SCAN relaxation in VASP, 2 runs (90 atoms): 531 to 1,553 s each on 16 vCPUs (AMD EPYC, Intel Xeon).", "r²SCAN force constants in VASP, 5 runs (90 atoms): 1,233 to 2,270 s each on 16 vCPUs (AMD EPYC, Intel Xeon).", "the change in the force constants, and the supercell's stability, 4 runs: 2 s each on 4 vCPUs (AMD EPYC).", "r²SCAN relaxation in VASP, 2 runs (160 atoms): 863 to 1,965 s each on 32 vCPUs (AMD EPYC).", "r²SCAN force constants in VASP, 4 runs (160 atoms): 1,732 to 2,721 s each on 32 vCPUs (AMD EPYC, Intel Xeon).", "the T-matrix, and the Boltzmann equation in phono3py, 3 runs: 136 to 183 s each on 16 vCPUs (AMD EPYC, Intel Xeon).", "the scattering's phase shifts, for any resonances, 3 runs: 68 to 105 s each on 16 vCPUs (AMD EPYC, Intel Xeon).", "HSE06 relaxation in VASP (90 atoms): 1,440 s on 32 vCPUs (AMD EPYC).", "HSE06 force constants in VASP, 4 runs (90 atoms): 2,382 to 3,782 s each on 32 vCPUs (AMD EPYC).", "PBEsol relaxation in VASP (90 atoms): 314 s on 16 vCPUs (AMD EPYC).", "PBEsol force constants in VASP (90 atoms): 1,282 s on 16 vCPUs (Intel Xeon)."]}